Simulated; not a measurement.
{"formula": "Sr2CrTaO6", "space_group": "I4/m", "property": "refractive index and optical absorption", "method": {"name": "r²SCAN+U by independent particles, moved to HSE06's gap, without excitons, local fields, phonons or spin–orbit coupling", "program": "dft", "known_error": "We have no test on magnets, and in our tests on 54 other crystals with direct gaps over 1.2 eV, it missed the refractive index measured below the gap by 3% on average."}, "notes": ["In a magnet one shift for all transitions is crude, and those within an ion's own shell, which colour many such crystals, are missing.", "The onsets share the error of HSE06's gap. In our tests on 44 magnetic insulators of 3d metals, HSE06 missed the measured gap, mostly an edge of absorption, by 0.7 eV on average, and was usually too wide.", "The remaining notes are on the crystal's structure and ground state.", "In our tests on oxides, the gap in r²SCAN with a U missed measured ones by 0.5 eV on average, and was about as often too wide as too narrow.", "r²SCAN+U can choose the wrong magnetic order, or give one to a crystal that really has none."], "structure": {"cell": {"a": 5.565, "c": 7.92}, "sites": [["Sr", "4d", 0, 0.5, 0.25], ["Cr", "2a", 0, 0, 0], ["Ta", "2b", 0, 0, 0.5], ["O", "4e", 0, 0, 0.2502], ["O", "8h", 0.223, 0.2774, 0]], "relaxed_in": "r²SCAN+U (U = 1 eV on Cr)", "starting_structure": "a calculated one from the Alexandria database"}, "values": {"refractive_index_at_long_wavelengths": 2.08, "electronic_permittivity": 4.35, "refractive_index_at_589_nm": 2.13, "refractive_index_at_589_nm_by_polarisation": {"across c": 2.13, "along c": 2.14}, "birefringence_at_long_wavelengths": 0.012, "birefringence_at_589_nm": 0.013, "abbe_number": 31, "onset_of_direct_absorption_at_1_per_μm_eV": 4.8, "onset_above_band_gap_eV": 0.86, "onset_of_direct_absorption_at_10_per_μm_eV": 5.01, "direct_absorption_at_589_nm_per_μm": 0, "efficiency_of_an_ideal_solar_cell_0.5_μm_thick_by_direct_absorption_percent": 0.0}, "ground_state": {"method": "r²SCAN+U", "program": "dft", "energy_above_hull_meV_per_atom": 0, "magnetic_order": "antiferromagnetic"}, "notes_on_the_results": {"notes": ["Every transition is moved up by 1.22 eV, which makes the least direct gap 4.24 eV, as in HSE06. The band gap in HSE06 is 3.94 eV, and without phonons nothing is absorbed between the two.", "The transition across r²SCAN+U's least direct gap is weak: its Kane energy 2|p|²/m is 0.02 eV, as a mean over polarisations (0.03 across c and 0.00 along c). That is summed over the 2 transitions within about 0.03 eV of the lowest. The first transition at that point whose mean Kane energy is 1 eV or more lies 0.89 eV higher.", "Direct absorption that is under 1 per μm, but can still matter in a thick piece, begins at the least direct gap of 4.24 eV.", "Some polarisation reaches 1 per μm at 4.76 eV, and at 4.95 eV all of them do, a spread of 0.20 eV. By axis, it is first reached at 4.76 eV across c and 4.95 eV along c.", "Up to 11 eV, the mean ε₂, smoothed by 0.1 eV, has peaks of 3.2 at 5.2 eV, 7.1 at 7.4 eV and 4.0 at 10.4 eV.", "The remaining notes are on the crystal's structure and ground state.", "The crystal's relaxation began in space group P2_1/c with 20 atoms in the primitive cell, and ended within 0.03 Å of the higher symmetry of space group I4/m."]}, "run_times": {"this_property": ["HSE06 single point with band energies (20 atoms, 36 k-points, bands at 7 k-points, spin-polarised): 46 s on 16 vCPUs (AMD EPYC).", "r²SCAN+U single point with independent-particle optics (20 atoms, 150 k-points, 75-point k-mesh for the optics, 179 bands, k·p interpolation between the k-points, spin-polarised): 72 s on 16 vCPUs (AMD EPYC).", "r²SCAN+U single point with independent-particle optics (20 atoms, 150 k-points, 1 k-point for the optics, 71 empty bands, spin-polarised): 64 s on 16 vCPUs (AMD EPYC).", "Together these used 49 vCPU-minutes."]}}